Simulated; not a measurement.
{"formula": "BaZnAsF", "space_group": "P4/nmm", "property": "dielectric response", "method": {"name": "r²SCAN perturbation theory, at 0 K", "program": "dft", "known_error": "In our tests against measurements, in r²SCAN, electronic permittivities of main-group and closed-shell compounds were typically 4% too high (65 crystals), and static ones under 20 were 4% off (85, mostly measured at room temperature)."}, "notes": ["In our tests on crystals that have gaps under 1.5 eV and no Pb or Bi, the electronic permittivity was up to 40% off.", "The indices and the reflectance, at normal incidence, hold well below the gap and above the vibrations, and the polarisability is by Clausius and Mossotti's relation. A single permittivity is a mean over directions, and the single index and the reflectance follow from the mean electronic permittivity. The principal indices are listed lowest first, and the birefringence is their spread.", "Tensors have x along a and y in the plane of a and b, and a Born tensor is that of the atom at its site's listed position, with a row for each direction of the field.", "The listed frequencies are harmonic, at Γ and transverse, with each degenerate set given once. Stability away from Γ wasn't calculated."], "structure": {"origin_choice": 2, "cell": {"a": 4.234, "c": 9.565}, "sites": [["Ba", "2c", 0.25, 0.25, 0.3366], ["Zn", "2a", 0.75, 0.25, 0], ["As", "2c", 0.25, 0.25, 0.8455], ["F", "2b", 0.75, 0.25, 0.5]], "relaxed_in": "r²SCAN", "starting_structure": "a calculated one from the Materials Project"}, "values": {"static_permittivity": 16.4, "electronic_permittivity": 6.95, "ionic_permittivity": 9.48, "refractive_index": 2.64, "principal_refractive_indices": [2.169, 2.842, 2.842], "birefringence": 0.673, "reflectance_below_the_gap": 0.203, "electronic_polarisability_Å3_per_formula_unit": 13.6, "static_permittivity_tensor": [[17.9, 0, 0], [0, 17.9, 0], [0, 0, 13.5]], "electronic_permittivity_tensor": [[8.08, 0, 0], [0, 8.08, 0], [0, 0, 4.7]], "born_charges_e": [{"site": "Ba", "mean": 3.01, "tensor": [[2.68, 0, 0], [0, 2.68, 0], [0, 0, 3.66]]}, {"site": "Zn", "mean": 1.7, "tensor": [[2.31, 0, 0], [0, 2.31, 0], [0, 0, 0.48]]}, {"site": "As", "mean": -2.87, "tensor": [[-3.55, 0, 0], [0, -3.55, 0], [0, 0, -1.51]]}, {"site": "F", "mean": -1.84, "tensor": [[-1.45, 0, 0], [0, -1.45, 0], [0, 0, -2.64]]}], "infrared_active_frequencies_cm-1": [68, 82, 142, 204, 206, 277], "permittivity_that_each_adds": [0.14, 1.48, 5.06, 1.33, 0.79, 0.67], "other_optical_frequencies_cm-1": [71, 94, 128, 136, 167, 182, 206, 261], "highest_polar_longitudinal_frequency_cm-1": 353}, "ground_state": {"method": "r²SCAN", "program": "dft", "energy_above_hull_meV_per_atom": 0, "magnetic_order": "none"}, "notes_on_the_results": {"notes": ["Of the 9.48 that the ions add to the mean permittivity, 5.06 comes from the vibration at 142 cm⁻¹ (kinetic energy 60% As and 37% Zn), 1.48 from that at 82 cm⁻¹ (47% Ba, 34% As and 18% Zn) and 1.33 from that at 204 cm⁻¹ (88% F and 12% Ba). The lowest vibration that adds 0.1 or more is at 68 cm⁻¹ (40% Zn, 40% Ba and 14% As), and adds 0.14. The polar vibrations' mean frequency, weighted by what each adds and taken over inverse squares, is 130 cm⁻¹.", "The lowest optical vibration's kinetic energy is 40% Zn, 40% Ba and 14% As, and the highest one's 73% F and 12% As.", "The structure's symmetry forbids piezoelectricity.", "The remaining notes are on the crystal's structure and ground state.", "At its size, the gap in r²SCAN is typically 20 to 40% too narrow, by our tests, and can be under half the real one."]}, "run_times": {"this_property": ["r²SCAN DFPT Γ-point phonons, permittivity and Born charges with their ground state (8 atoms, 256 k-points, 1,024-point k-mesh for the field's response in a reduced basis): 3.3 min on 16 vCPUs (Intel Xeon)."]}}